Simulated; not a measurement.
{"formula": "Sr2PtAuGa4", "space_group": "Amm2", "property": "Bader charges", "method": {"name": "r²SCAN, with Bader's analysis of the density", "program": "our DFT code", "known_error": "In our tests on over 100 crystals, our DFT code's and VASP's mean charges of an element differed by 0.01 e in the median, and by about 0.3 e at most, in perchlorates, where our DFT code's match a calculation with all the electrons."}, "notes": ["A Bader charge is not an oxidation state: in a salt it's usually smaller, and in an alloy it also counts how the atoms share the space.", "Our own script averages the atoms' charges, and gives any maximum of the density on a bond between two like atoms of a non-metal or metalloid to those atoms.", "Electrons between the atoms, as in an electride, count as an atom's unless the density has a maximum there.", "The values leave out spin–orbit coupling."], "values": {"mean_charges_e": {"Sr": 1.38, "Pt": -1.5, "Au": -1.32, "Ga": 0.02}, "mean_basin_volumes_Å3": {"Sr": 19.6, "Pt": 26.4, "Au": 26.6, "Ga": 21.0}}, "structure": {"cell": {"a": 7.247, "b": 4.263, "c": 11.407}, "sites": [["Sr", "2a", 0, 0, 0], ["Sr", "2b", 0.5, 0, 0.1163], ["Pt", "2a", 0, 0, 0.2753], ["Au", "2b", 0.5, 0, 0.838], ["Ga", "4c", 0.1856, 0, 0.7192], ["Ga", "4c", 0.3021, 0, 0.3961]], "relaxed_in": "r²SCAN", "starting_structure": "a calculated one from the Open Quantum Materials Database"}, "ground_state": {"method": "r²SCAN", "program": "our DFT code", "energy_above_hull_meV_per_atom": 57, "magnetic_order": "none"}, "run_times": {"this_property": ["Our DFT code, r²SCAN single point with Bader charges (8 atoms, 540 k-points): 56 s on 4 vCPUs (AMD EPYC)."]}}